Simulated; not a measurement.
{"compound": "Hf(C7H15N2O)4", "formula": "C28H60HfN8O4", "g_per_mol": 751.3, "ligands_with_charges_guessed_from_their_bond_lengths": {"C7H15N2O": "CCN(C)C([O-])=NC(C)C, bound by 1 N and 1 O"}, "crystal": "The start is a measured structure (at 109 K, Pothiraja et al., 2009, doi:10.1039/b821128k; COD 7104313). As it's used here, it's in P2_1/c and is made of molecules, with 4 C28H60HfN8O4 in a primitive cell.", "method": "Plane-wave PAW DFT in VASP 6.6.1, at 520 eV, without spin–orbit coupling. rev-vdW-DF2 relaxed the crystal, with its cell and in its starting symmetry unless a mode at Γ proved clearly unstable, and the free molecule. r²SCAN-D4, r²SCAN+rVV10 and, in all but the dearest crystals, PBE0-D4 are single points on those structures. The compound is taken to stay this crystal and to evaporate whole: melting, other crystal forms, the loss of a ligand and decomposition weren't calculated, so a value doesn't show that it can be sublimed. Each molecule is in a cube that keeps it over 9 Å from its images, with a dipole correction. The crystal's k-mesh is 2×1×1 for its energies, in a primitive cell of 11.1×16.2×19.4 Å, and repeats over at least 10.5 Å for its relaxation. PBE0's exact exchange is cut off at 7 Å in both phases. No larger or smaller molecule was tried in the vapour. Its vibrations weren't calculated, so it has no vapour pressure, and the crystal's stability is untested.", "known_errors": ["In a check against measurements, rev-vdW-DF2 met our marks for enthalpies and temperatures, but missed our mark for changes between like compounds. They're mostly halides, carbonyls, cyclopentadienyls and β-diketonates, with no amide or alkoxide. Some vibrations, single points and gases' shapes were redone after its first scores.", "On 69 measured crystals the enthalpy's mean error was 13% in rev-vdW-DF2, 13% in r²SCAN-D4, 19% in r²SCAN+rVV10 and 11% in PBE0-D4, with biases of +8%, +3%, +17% and +3%. Part of that is the measurements', as two of one compound differ by 13% on average, in the 39 that have several. In rev-vdW-DF2 the change between 92 like pairs was off by 14 kJ/mol (81% of its mean size), with the right sign in 40 of the 53 changes of 10 kJ/mol or more.", "On 29, the kelvins at which a measured pressure is reached were off by 8%, 12%, 8% and 12%, in that order of methods, and the pressures by a mean 1.0, 1.6, 1.0 and 1.7 powers of ten. For the 16 metal-organics, hypothetical packings included, log10 of the calculated pressure over the measured one averaged +1.2, +1.9, +0.1 and +2.4, and 9 M(acac)3's entropies of sublimation were 12 to 20% too high, which r²SCAN+rVV10's high enthalpies offset.", "Hypothetical packings were off by 24% in 25 enthalpies and 15% in 6 temperatures, in rev-vdW-DF2. The worst temperature, ZrBr4's, was off by -44%.", "A second DFT program, our DFT code, repeated 44 early crystals' static energies on the same structures. It differed by a mean 1.5% in r²SCAN+rVV10, but was always lower in rev-vdW-DF2: by 4 to 7% for compounds with carbon, and by up to 18% for halides.", "In small crystals, 680 eV (six tested) or finer grids (five) moved the static energies by 0.6% at most. Another 3 Å on the least vacuum and the mesh's least repeat (eleven) moved them by up to 0.3%, or 2% in SbI3. A larger cell for the vibrations moved six crystals' entropies by up to 1.6%, and their lowest optical modes by up to 7%, but in 39 whose first cell had forces of over 0.04 eV/Å it moved the entropy by up to 6%, and in 17 of those a low mode by 10 to 58%. ", "For a random 30 early molecules of over 35 atoms, a longer search of the gas's shapes, from another seed, gained at most 0.6 kJ/mol (0.3% of the static energy). "], "spin": {"net_unpaired_electrons": "0", "about": "No other spin of the crystal's own molecule was calculated."}, "sublimation": [{"change": "Hf(C7H15N2O)4, crystal → Hf(C7H15N2O)4, gas", "static_energy_kJ_per_mol": {"rev-vdW-DF2": 185.6, "r²SCAN-D4": 162.3, "r²SCAN+rVV10": 194.4, "PBE0-D4": 150.5, "range": "43.9 kJ/mol, 25% of their mean size"}, "enthalpy_at_298_K_kJ_per_mol_guessed_as_2RT_less": {"rev-vdW-DF2": 180.7, "r²SCAN-D4": 157.4, "r²SCAN+rVV10": 189.5, "PBE0-D4": 145.5, "range": "44.0 kJ/mol, 26% of their mean size"}}], "parts_of_the_first_static_energy_kJ_per_mol": {"parting_the_rigid_molecules_in_rev-vdW-DF2": 195.9, "their_relaxing_in_the_gas_in_rev-vdW-DF2": -10.3, "the_D4_term_of_r²SCAN-D4": 109.2, "the_D4_term_of_PBE0-D4": 166.8}, "in_rev-vdW-DF2": {"mean_bonds_Å": {"measured": {"Hf–O": 2.186, "Hf–N": 2.275}, "relaxed_crystal": {"Hf–O": 2.198, "Hf–N": 2.277}, "gas": {"Hf–O": 2.199, "Hf–N": 2.275}}, "crystal": {"density_g_per_cm3": 1.461, "short_contacts_between_molecules_Å": {"N···H": 2.51, "H···H": 2.11, "C···H": 2.74}, "space_group": "P2_1/c", "hall_symbol": "-P 2ybc", "cell_Å_and_degrees": [11.111, 19.379, 17.785, 90.0, 116.885, 90.0], "fractional_sites": "Hf 0.7439 0.8039 0.2459; O 0.7781 0.7779 0.1360; O 0.7184 0.7375 0.3362; O 0.5936 0.8628 0.1380; O 0.8862 0.8432 0.3705; N 0.9752 0.7299 0.1443; N 0.6002 0.6363 0.3110; N 0.4059 0.9195 0.1310; N 0.0196 0.9398 0.4029; N 0.9163 0.7342 0.2600; N 0.6016 0.7127 0.2015; N 0.5825 0.8695 0.2586; N 0.8790 0.8972 0.2594; C 0.9157 0.7399 0.0529; C 0.5115 0.5810 0.2605; C 0.3788 0.9385 0.0454; C 0.0672 0.9200 0.4914; C 0.2155 0.7047 0.1777; C 0.5146 0.6426 0.4186; C 0.2007 0.9602 0.1431; C 0.2198 0.9406 0.3743; C 0.1208 0.7280 0.3964; C 0.9577 0.6288 0.3441; C 0.4505 0.7242 0.0514; C 0.6104 0.6235 0.1048; C 0.4979 0.8394 0.3607; C 0.6551 0.9397 0.3862; C 0.8435 0.9312 0.1180; C 0.7988 0.0150 0.2109; C 0.1166 0.7530 0.1888; C 0.6361 0.6331 0.4013; C 0.2842 0.8993 0.1386; C 0.1155 0.9830 0.3881; C 0.0218 0.6886 0.3182; C 0.5216 0.6740 0.1243; C 0.5400 0.8973 0.3191; C 0.8865 0.9547 0.2086; C 0.8920 0.7464 0.1812; C 0.6358 0.6935 0.2805; C 0.5257 0.8840 0.1772; C 0.9304 0.8952 0.3430; H 0.8117 0.7207 0.0226; H 0.9739 0.7113 0.0271; H 0.9142 0.7950 0.0359; H 0.4037 0.5952 0.2317; H 0.5264 0.5365 0.3022; H 0.5371 0.5640 0.2106; H 0.4691 0.9617 0.0454; H 0.2970 0.9767 0.0214; H 0.3487 0.8936 0.0024; H 0.9840 0.8980 0.5006; H 0.1055 0.9662 0.5310; H 0.1492 0.8813 0.5117; H 0.3199 0.7232 0.2145; H 0.1962 0.7014 0.1114; H 0.2080 0.6524 0.1995; H 0.4649 0.6925 0.3935; H 0.5474 0.6420 0.4869; H 0.4393 0.6013 0.3894; H 0.2585 0.9924 0.1990; H 0.1667 0.9936 0.0870; H 0.1099 0.9414 0.1466; H 0.2779 0.9075 0.4293; H 0.2916 0.9746 0.3650; H 0.1708 0.9070 0.3184; H 0.1673 0.7717 0.3794; H 0.2023 0.6937 0.4389; H 0.0671 0.7492 0.4303; H 0.9005 0.6489 0.3763; H 0.0363 0.5932 0.3871; H 0.8879 0.5993 0.2883; H 0.3856 0.7597 0.0652; H 0.3867 0.6960 0.9930; H 0.5246 0.7551 0.0412; H 0.6812 0.6523 0.0888; H 0.5483 0.5897 0.0512; H 0.6706 0.5907 0.1598; H 0.4113 0.8101 0.3140; H 0.4695 0.8603 0.4080; H 0.5823 0.8031 0.3919; H 0.7418 0.9059 0.4227; H 0.6213 0.9643 0.4294; H 0.6887 0.9803 0.3566; H 0.9029 0.8864 0.1165; H 0.8600 0.9736 0.0824; H 0.7368 0.9159 0.0873; H 0.8041 0.0590 0.1732; H 0.8308 0.0329 0.2761; H 0.6929 0.9978 0.1852; H 0.1228 0.8052 0.1650; H 0.1439 0.7591 0.2559; H 0.7116 0.6732 0.4334; H 0.6839 0.5826 0.4252; H 0.3151 0.8664 0.1946; H 0.2212 0.8664 0.0836; H 0.1665 0.0158 0.4443; H 0.0613 0.0187 0.3354; H 0.0772 0.6659 0.2859; H 0.4418 0.6444 0.1308; H 0.4538 0.9329 0.2865; H 0.9917 0.9731 0.2326"}, "gas": {"Hf(C7H15N2O)4": {"search": "The learned potential OrbMol-v2 relaxed 56 shaken starts, with any groups turned, and no other isomer tried. DFT relaxed the shape that it has in the crystal's start, and the potential's lowest. The second ended lower, by 1.2 kJ/mol.", "ligand_atoms_at_bonding_distance": "Hf has 4 N and 4 O", "dipole_D": 0.76, "structure_Å": "Hf 0.026 0.064 -0.036; O 2.180 0.118 -0.483; O -1.675 -0.029 -1.418; O 0.780 1.805 1.079; O -1.155 -1.657 0.658; N 3.442 -1.550 -1.458; N -2.018 1.260 -3.283; N -0.492 3.450 2.086; N -0.693 -3.020 2.451; N 1.007 -1.564 -1.296; N -0.151 1.548 -1.751; N -1.381 1.368 1.185; N 0.660 -1.106 1.804; C 4.570 -0.631 -1.293; C -2.039 2.583 -3.886; C 0.790 4.060 2.447; C -1.976 -3.671 2.208; C 3.849 -3.234 0.354; C -4.429 0.552 -3.199; C -1.277 4.868 0.172; C 0.303 -4.049 4.504; C 0.396 -3.959 -1.213; C -0.444 -2.467 -3.047; C 1.805 3.038 -1.729; C 1.392 1.475 -3.676; C -3.702 1.890 0.536; C -3.207 0.146 2.269; C 2.728 -0.172 2.741; C 0.568 -0.114 4.058; C 3.762 -2.952 -1.148; C -3.026 0.305 -3.752; C -1.501 4.413 1.617; C 0.346 -3.906 2.985; C 0.726 -2.749 -2.100; C 0.746 2.349 -2.592; C -2.753 1.481 1.669; C 1.415 -0.896 3.043; C 2.203 -1.037 -1.091; C -1.268 0.957 -2.175; C -0.400 2.215 1.454; C -0.372 -1.933 1.664; H 4.864 -0.489 -0.238; H 4.306 0.352 -1.699; H 5.425 -1.036 -1.855; H -1.884 3.361 -3.125; H -3.031 2.747 -4.330; H -1.284 2.706 -4.684; H 1.438 3.308 2.910; H 0.594 4.864 3.173; H 1.331 4.480 1.579; H -2.736 -2.920 1.968; H -2.279 -4.211 3.117; H -1.921 -4.392 1.370; H 4.644 -2.645 0.835; H 4.062 -4.300 0.533; H 2.894 -2.982 0.843; H -4.444 0.389 -2.114; H -5.146 -0.142 -3.665; H -4.775 1.577 -3.403; H -0.312 5.383 0.053; H -1.287 3.999 -0.507; H -2.073 5.564 -0.138; H 1.076 -4.755 4.845; H -0.673 -4.432 4.839; H 0.474 -3.081 4.996; H 1.201 -4.173 -0.493; H 0.230 -4.860 -1.826; H -0.521 -3.744 -0.643; H -1.350 -2.243 -2.465; H -0.633 -3.342 -3.690; H -0.223 -1.601 -3.690; H 1.333 3.691 -0.982; H 2.460 3.652 -2.368; H 2.411 2.298 -1.189; H 1.999 0.682 -3.213; H 2.043 2.080 -4.327; H 0.626 0.993 -4.305; H -3.408 2.846 0.075; H -4.738 1.981 0.900; H -3.666 1.117 -0.246; H -3.208 -0.633 1.493; H -4.223 0.244 2.684; H -2.528 -0.172 3.075; H 3.350 -0.762 2.052; H 3.293 -0.016 3.675; H 2.533 0.799 2.266; H 1.119 0.018 5.004; H -0.371 -0.647 4.277; H 0.314 0.880 3.660; H 3.018 -3.613 -1.605; H 4.723 -3.176 -1.639; H -2.688 -0.700 -3.472; H -3.033 0.359 -4.856; H -1.463 5.274 2.304; H -2.503 3.979 1.717; H 1.325 -3.540 2.649; H 0.211 -4.900 2.513; H 1.606 -2.975 -2.731; H 0.186 3.153 -3.100; H -2.788 2.231 2.482; H 1.679 -1.860 3.513"}}}, "run_times": ["r²SCAN single point on a molecule, to choose its spin, in VASP (101 atoms): 105 s on 32 vCPUs (AMD EPYC).", "rev-vdW-DF2 relaxation of a crystal and its cell in VASP (404 atoms): 6,762 s on 32 vCPUs (AMD EPYC).", "single points on a crystal, up to r²SCAN+rVV10, in VASP (404 atoms): 2,364 s on 32 vCPUs (AMD EPYC).", "single points on a crystal, up to PBE0, in VASP (404 atoms): 12,546 s on 32 vCPUs (AMD EPYC).", "rev-vdW-DF2 single point on a molecule in its crystal's shape, in VASP (101 atoms): 275 s on 32 vCPUs (AMD EPYC).", "a search of a molecule's shapes, with the learned potential OrbMol-v2 (101 atoms): 1,567 s on 8 vCPUs (AMD EPYC).", "rev-vdW-DF2 relaxation of a molecule in VASP, 2 runs (101 atoms): 1,829 to 5,960 s each on 32 vCPUs (AMD EPYC).", "single points on a molecule, up to r²SCAN+rVV10, in VASP (101 atoms): 942 s on 32 vCPUs (AMD EPYC).", "single points on a molecule, up to PBE0, in VASP (101 atoms): 2,926 s on 32 vCPUs (AMD EPYC)."]}